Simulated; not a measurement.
{"property": "formation energy and charge levels of a defect in a 2D semiconductor or insulator", "host": "monolayer arsenene (buckled honeycomb)", "formula": "As", "defect": "an adatom of N", "symbol": "N_ad", "series": ["Adatoms on monolayer arsenene, with what is put in changing", "Monolayers with N as an adatom, with the host changing"], "method": "Plane-wave PAW DFT in our DFT code, on a free-standing monolayer that repeats only in its plane, with no symmetry and no vibrations. r²SCAN+rVV10 made 102 rough relaxations in a cell of 32 sites at one k-point, from different sites, remade bonds, random moves and net spins, and from the lowest neutral shapes among 120 relaxations in a learned potential. The search had no starts from the learned potential PET-MAD. In 3,051 other cases its starts gave a neutral form over 0.1 eV (4% of a typical gap) below the other first starts' in 1.0%, and such a form of another defect in 2.4%. That test covered only neutral states. r²SCAN+rVV10 relaxed the lowest few at each charge in the main cell of 72 sites at Γ, and HSE06, which has no dispersion here, relaxed the lowest few of those, and each charge's shape at the next. r²SCAN+rVV10 also tried HSE06's lowest. rev-vdW-DF2 relaxed only r²SCAN+rVV10's lowest, or failing that HSE06's. Each of these three functionals has its own lattice, which is held. Forces were brought under 0.025 eV/Å. The charges from −2 to +2 were tried. The screened hybrid is a single point on HSE06's structure. It is r²SCAN with a share of exact exchange that follows the sheet's calculated screening, from 8% at short range to 100% at long range. Spin–orbit coupling is only in the values that name it, which are single points with any moment along the normal. Each listed charge's lowest state in the main cell was tested by our DFT code's search for lower electronic states. A charged cell is corrected to a lone defect by our own form of the dielectric-slab correction (after Komsa and others, Phys. Rev. X 4, 031044), with r²SCAN+rVV10's static polarisabilities and the far atoms' potentials. The large cell has 162 sites.", "lab_check_and_known_error": "This kind missed its lab check for levels, sites and ionisation energies, and passed it for the type of doping. The levels were measured by tunnelling in Mo and W dichalcogenides on substrates, while these sheets are free, and are themselves uncertain by 0.1 to 0.35 eV. With spin–orbit shifts added, HSE06's one-electron levels missed 21 measured depths by 0.30 eV on average (14% of the gap, against a mark of 10%), mostly by being shallower, and ordered 87% of clearly different pairs rightly. Its charge transition levels missed 12 by 0.29 eV (15%), the screened hybrid's by 0.27 (14%), and both ordered only 55% rightly. HSE06 had the measured type of doping in 24 of 26 cases, and the site, shape or spin in 10 of 14, some of them measured on thicker crystals, and two hosts' ionisation energies missed by 3% on average. Before doubtful measurements were set aside those were 25 of 29, 10 of 15 and, for three hosts, 6%. No formation energy was checked against a measurement. In r²SCAN+rVV10, and mostly in Mo and W dichalcogenides, a cell about twice as large moved formation energies and levels by 0.02 eV on average (under 1% of the mean energy or gap), though a shallow carrier's can move by 0.2. In that functional VASP repeated 49 formation energies to 0.02 eV on average (0.7% of their mean size), and 99 levels to under 0.01 eV (0.3% of the gap). In 59 cases from across this kind, a search with three times the starts found an HSE06 state that was over 0.1 eV lower (4% of a typical gap) at 10 of 195 charges, by up to 0.85 eV, though at none in a Mo or W dichalcogenide.", "definitions": "A defect counts as named while its guests stay near their sites and no other atom leaves its own by most of a bond. Other defects of the same atoms, such as swaps, weren't searched in full. Charge transition levels are thermodynamic, between the lowest shapes and spins found at each charge, and include the weakly screened energy of charging a sheet in vacuum. Of the band gaps, only the screened hybrid's and G₀W₀'s have that energy too, so a level just beyond another method's edge (a negative depth) can be inside a free sheet's gap. The screened hybrid's depths can be a few tenths of an eV too large, as its gap is mostly wider than G₀W₀'s and lacks spin–orbit coupling. A substrate or a dielectric would narrow the gap, and make donors and acceptors shallower. A carrier spreads over the cell if its mean weight on the outer half of the atoms is over 60% of that on all. A charge that is only such a carrier isn't counted, and a method that doesn't hold a charge has no value for its levels. A defect that is positive at mid-gap acts as a donor, and one that is negative as an acceptor, while a neutral one may still be a deep trap. There two charges are given where a level lies within 0.1 eV, and a neutral defect's spread carrier counts as given up. The screening length is 2π times the in-plane polarisability. One-electron levels are Kohn–Sham eigenvalues above that method's valence band, aligned by the far atoms with no charge correction. They're among the ten bands on either side of the last filled one, less those that spread over the cell. Without spin or spin–orbit coupling each holds two electrons. HSE06's solid reservoirs have r²SCAN+rVV10's cells, which are scaled to its own minimum unless they hold layers, chains or molecules. In a limit that is rich in one of the host's elements, the monolayer sets the other's, and no further compound is considered. A method in which the monolayer is unstable against its elements has no such limits. Heights count from the bent sheet, and nearest atoms are in Å from the defect's middle, with z along the normal. Moments are Hirshfeld's. A small v is a vacancy.", "notes": ["N_ad(+1) bends or strains the whole cell, so its energy depends on the cell's size.", "N_ad(-1) bends or strains the whole cell, so its energy depends on the cell's size.", "At the charge +2, r²SCAN+rVV10 didn't hold a further hole at the defect.", "In r²SCAN+rVV10 the level to the charge -2 lies well inside the conduction band, and isn't listed.", "In HSE06 the charge +1 is stable over less than 0.15 eV, which is within the method's error."], "host_values": {"lattice_constants_Å": {"HSE06": [3.566], "r²SCAN+rVV10": [3.562], "rev-vdW-DF2": [3.593]}, "bonds_in_HSE06_Å": {"As–As": [2.47]}, "band_gap_eV": {"HSE06": 2.27, "screened hybrid": 3.08, "r²SCAN+rVV10": 1.92, "rev-vdW-DF2": 1.56, "r²SCAN+rVV10 with spin–orbit coupling": 1.8, "G₀W₀ from r²SCAN, on HSE06's structure": 3.05}, "valence_band_from_the_vacuum_eV": {"HSE06": -5.86, "screened hybrid": -6.29, "r²SCAN+rVV10": -5.67, "rev-vdW-DF2": -5.49, "r²SCAN+rVV10 with spin–orbit coupling": -5.54}, "static_screening_length_in_r²SCAN+rVV10_Å": 25.6}, "states": [{"charge": 1, "method": "HSE06", "net_spin_μB": 0, "structure": "One N lies 0.54 Å from the sheet's middle plane, in a hollow, with 3 As at 1.87 (×2) and 1.89 Å. Of the host's atoms, these have drawn together: As–As from 3.57 to 2.64 Å. Of the host's atoms, these have drawn apart: As–As from 2.47 to 3.11 Å and As–As from 2.47 to 3.32 Å. The sheet bends by 0.6 Å across the cell.", "Bader_charges_e": ["N -1.50"], "charge_correction_eV": 0.71, "nearest_atoms": ["N 0.00 0.00 -0.87", "As 0.96 -0.03 0.74", "As 0.14 1.63 -1.76", "As -1.36 -1.22 -1.32", "As 2.58 -1.41 -0.46", "As 2.09 2.13 -0.26", "As -1.24 2.74 -0.02", "As -3.04 -0.27 0.22", "As -1.11 -3.13 0.33", "As -3.19 1.76 -1.18"], "next_states_found": [{"higher_by_eV": {"HSE06": 0.35}, "net_spin_μB": 2, "structure": "One N lies 0.09 Å from the sheet's middle plane, in a hollow, with 3 As at 1.86 and 1.88 (×2) Å. Of the host's atoms, these have drawn apart: As–As from 2.47 to 3.22 Å and As–As from 2.47 to 3.23 Å. The sheet bends by 0.4 Å across the cell."}]}, {"charge": 0, "method": "HSE06", "net_spin_μB": 1, "structure": "One N lies 0.30 Å from the sheet's middle plane, in a hollow, with 3 As at 1.84 and 1.91 (×2) Å. Of the host's atoms, these have drawn apart: As–As from 2.47 to 3.19 Å and As–As from 2.47 to 3.20 Å. The sheet bends by 0.5 Å across the cell.", "largest_moments_μB": ["As 0.64"], "Bader_charges_e": ["N -1.47"], "nearest_atoms": ["N 0.00 0.00 0.61", "As 1.22 -0.71 1.80", "As 0.59 1.48 -0.44", "As -0.99 -1.24 -0.45", "As -2.97 -0.37 0.70", "As -1.16 2.76 0.70", "As 2.68 -1.55 0.05", "As -0.94 -3.32 0.97", "As 2.41 2.48 0.99", "As -2.87 1.66 -0.71"], "next_states_found": [{"higher_by_eV": {"HSE06": 0.25}, "net_spin_μB": 1, "structure": "One N lies 0.58 Å beyond the sheet's outer plane of atoms, bridging two atoms, with 2 As at 1.80 and 1.82 Å. Of the host's atoms, these have drawn apart: As–As from 2.47 to 3.15 Å. The sheet bends by 0.7 Å across the cell."}]}, {"charge": -1, "method": "HSE06", "net_spin_μB": 0, "structure": "One N lies 0.85 Å beyond the sheet's outer plane of atoms, bridging two atoms, with 2 As at 1.76 and 1.80 Å. Of the host's atoms, these have drawn apart: As–As from 2.47 to 2.97 Å. The sheet bends by 0.8 Å across the cell.", "Bader_charges_e": ["N -1.41"], "charge_correction_eV": 0.75, "nearest_atoms": ["N 0.00 0.00 2.22", "As -1.51 0.87 1.92", "As 0.84 -0.48 0.70", "As 1.07 -2.82 1.45", "As 2.98 0.48 1.45", "As -2.68 -0.44 0.08", "As -0.96 2.54 0.08"], "next_states_found": [{"higher_by_eV": {"HSE06": 0.23}, "net_spin_μB": 0, "structure": "One N lies 0.17 Å from the sheet's middle plane, in a hollow, with 3 As at 1.88 Å. Of the host's atoms, these have drawn apart: As–As from 2.47 to 3.19 Å and As–As from 2.47 to 3.27 Å. The sheet bends by 0.6 Å across the cell."}]}], "lowest_neutral_shapes_of_the_search": [{"method": "r²SCAN+rVV10, roughly, in the small cell", "above_the_lowest_eV": 0.0, "net_spin_μB": 1, "structure": "One As lies 0.79 Å outwards and 0.67 Å sideways from a site of As, with 1 N at 1.85 Å and 1 As at 2.44 Å. From it, that site's other neighbours are 2 As at 3.15 and 3.20 Å. One N lies 0.19 Å inwards and 0.88 Å sideways from a site of As, with 3 As at 1.85, 1.93 and 1.95 Å. Around a taken site of As, As–As has closed from 3.56 to 3.12 Å."}, {"method": "r²SCAN+rVV10, roughly, in the small cell", "above_the_lowest_eV": 0.05, "net_spin_μB": 1, "structure": "One N lies 0.53 Å beyond the sheet's outer plane of atoms, bridging two atoms, with 2 As at 1.81 and 1.84 Å. Of the host's atoms, these have drawn apart: As–As from 2.47 to 3.15 Å. The sheet bends by 0.3 Å across the cell."}, {"method": "r²SCAN+rVV10, roughly, in the small cell", "above_the_lowest_eV": 0.36, "net_spin_μB": 1, "structure": "One N lies 0.79 Å beyond the sheet's outer plane of atoms, bridging two atoms, with 2 As at 1.80 and 1.86 Å. Of the host's atoms, these have drawn apart: As–As from 2.47 to 3.03 Å. The sheet bends by 0.3 Å across the cell."}, {"method": "r²SCAN+rVV10, roughly, in the small cell", "above_the_lowest_eV": 0.54, "net_spin_μB": 1, "structure": "One N lies 0.35 Å beyond the sheet's outer plane of atoms, in a hollow, with 3 As at 1.85 and 1.90 (×2) Å. Of the host's atoms, these have drawn apart: As–As from 2.47 to 3.14 Å and As–As from 2.47 to 3.22 Å. The sheet bends by 0.3 Å across the cell."}], "run_times": ["r²SCAN+rVV10 single point in our DFT code (32 atoms): 14 s on 4 vCPUs (AMD EPYC).", "r²SCAN+rVV10 rough relaxations of the search, up to eight in turn, in our DFT code, 17 runs (33 atoms): 72 to 1,852 s each on 4 vCPUs (AMD EPYC 9755).", "relaxations with a learned potential, and not DFT (33 atoms): 2 s on one shared H100.", "r²SCAN+rVV10 single point in our DFT code, 5 runs (72 to 73 atoms): 27 to 140 s each on 16 vCPUs (AMD EPYC, AMD EPYC 9755, Intel Xeon 6975P-C).", "r²SCAN+rVV10 relaxation in our DFT code, 15 runs (73 atoms): 150 to 581 s each on 16 vCPUs (AMD EPYC 9755, Intel Xeon 6975P-C).", "HSE06 single point in our DFT code (72 atoms): 10 s on one H200.", "HSE06 relaxation in our DFT code, 11 runs (73 atoms): 16 to 51 s each on one H100.", "HSE06 search for a lower electronic state in our DFT code, 3 runs (73 atoms): 32 to 39 s each on one H100.", "r²SCAN+rVV10 search for a lower electronic state in our DFT code, 3 runs (73 atoms): 198 to 241 s each on 16 vCPUs (AMD EPYC 9755, Intel Xeon 6975P-C).", "screened hybrid single point in our DFT code (72 atoms): 25 s on one H100.", "screened hybrid single point with a search for a lower electronic state in our DFT code, 3 runs (73 atoms): 40 to 85 s each on one H100.", "rev-vdW-DF2 single point in our DFT code (72 atoms): 40 s on 16 vCPUs (Intel Xeon).", "rev-vdW-DF2 relaxation with a search for a lower electronic state in our DFT code, 3 runs (73 atoms): 105 to 255 s each on 16 vCPUs (AMD EPYC 9755, Intel Xeon 6975P-C).", "r²SCAN+rVV10 spin–orbit single point in our DFT code (72 atoms): 17 s on one H200.", "r²SCAN+rVV10 spin–orbit single point with a search for a lower electronic state in our DFT code, 3 runs (73 atoms): 12 to 28 s each on one H100.", "r²SCAN+rVV10 single point in our DFT code (162 atoms): 14 s on one H200.", "r²SCAN+rVV10 relaxation in our DFT code, 3 runs (163 atoms): 28 to 38 s each on one H100."]}